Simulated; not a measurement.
{"material": "RhGa on α-Ga₂O₃(0001)", "family": "contacts to zinc oxide and gallium oxide", "design": {"semiconductor": "alpha-Ga2O3", "face": "(0001)", "contact": "RhGa"}, "name": "RhGa on α-Ga₂O₃(0001)", "semiconductor": "alpha-Ga2O3", "semiconductor_face": "(0001)", "contact": "RhGa", "contact_structure": "relaxed from COD 1540930", "contact_space_group": "Pm-3m", "spin": "none, so any magnetic order is left out", "terminating_element": null, "segregated_element": null, "method": "Periodic cells of alternating semiconductor and contact, each with two interfaces and its own orientation of the contact, which takes the strain. The learned potential PET-MAD chose each cell's endings and arrangement. Our DFT code then relaxed all but the semiconductor's middle in r²SCAN (PAW, 480 eV). A barrier joins r²SCAN's Fermi level to the bulk's HSE06 band edges through the electrostatic potential in that middle, with spin–orbit coupling in the valence edge. It and the interface energy are means of the cell's two interfaces. The interface energy is against the bulk semiconductor and the strained contact, whose strain energy is the learned potential's, at the chemical potentials given, which are in the middle of any range that is left free, and against the pure element for any added atoms. That with no reservoir has each cell at the potentials that favour it least, of those that the two crystals allow. A relaxation has settled once its forces are under 0.12 eV/Å and the next step promises under 0.03 eV, or once they are under 0.35 eV/Å and two steps have gained under 0.03 eV.", "check_against_measurements": {"summary": "This method failed its comparison with measurements on such contacts. Against published electron barriers of 28 contacts on ZnO and β-Ga₂O₃, it was 0.57 eV off (root mean square), and 0.28 eV too low on average. The difference between two contacts was 0.75 eV off, which is worse than the 0.25 eV of predicting none, as it makes barriers vary with the metal far more than measured ones do. Compounds and interface energies are unchecked. That comparison came before the search was made to favour stoichiometric faces, and a rerun of most of its cases was still worse than predicting none. The calculated gaps of ZnO and β-Ga₂O₃ are only 2.50 and 4.19 eV, against a measured 3.35 (as quoted in Allen's thesis, University of Canterbury, 2008) and 4.88 (as quoted by Mock et al., Physical Review B 96, 245205, 2017), so hole barriers are probably too low. So these values are this method's, and aren't known to be a real contact's.", "properties": {}}, "notes": ["with one cell, the barrier is that of the arrangement found, and another search could give a different one", "every interface is clean and at 0 K; the search lets the outer 3 to 4 Å of each crystal mix, which for a reactive metal can take up most or all of the contact, as that may be only 11 Å thick", "the search is short and can miss the lowest arrangement, and the barriers have no image lowering or band bending", "the k-mesh is shifted to leave out the zone's centre, so states at a band's very edge aren't sampled; a negative barrier means that the Fermi level lies in the band, and its size is rough", "VASP supplied the band edges' small steps from the k-mesh to the true extrema, and the spin–orbit shift", "in choosing the cells, any more or less O than a stoichiometric face has was priced at whichever end of the semiconductor's range of chemical potentials favours it least"], "electron_barrier_eV": 0.51, "hole_barrier_eV": 4.11, "hse06_band_gap_eV": 4.62, "interface_energy_J_per_m2": 1.58, "interface_energy_with_no_reservoir_J_per_m2": 1.94, "values_are": "means over the cells", "cells_without_a_result": 0, "barrier_standard_error_eV": 0.27, "barrier_standard_error_is": "from the 0.27 eV by which such a contact's cells usually scatter", "chemical_potentials_against_the_elements_eV": {"Ga": -0.73, "O": -2.96, "Rh": -0.73}, "cells": [{"contact_face": "(111)", "contact_strains_percent": [1.6, 1.6], "area_angstrom2": 64.5, "formula": "Ga98O99Rh28", "electron_barrier_eV": 0.51, "hole_barrier_eV": 4.11, "interface_energy_J_per_m2": 1.58, "rough_electron_barriers_at_the_semiconductors_upper_and_lower_faces_from_the_field_in_its_middle_eV": [0.62, 0.4], "k_mesh": [4, 4, 1], "largest_force_eV_per_angstrom": 0.087, "relaxation_settled": true, "thickest_mixed_layer_angstrom": 0.0, "contact_atoms": 60, "contact_atoms_over_3.6_angstrom_from_the_semiconductors": 38, "structure_from_the_learned_potential": {"lattice_angstrom": [[0.0, 8.633, 0.0], [-7.476, -4.317, 0.0], [1.142, -0.621, 38.896]], "species": ["Rh", "Rh", "Rh", "Rh", "Ga", "Ga", "Ga", "Ga", "Rh", "Rh", "Rh", "Rh", "Ga", "Ga", "Ga", "Ga", "Ga", "Ga", "Ga", "O", "O", "O", "O", "O", "O", "O", "O", "O", "Ga", "Ga", "Ga", "Ga", "Ga", "Ga", "O", "O", "O", "O", "O", "O", "O", "O", "O", "Ga", "Ga", "Ga", "Ga", "Ga", "Ga", "O", "O", "O", "O", "O", "O", "O", "O", "O", "Ga", "Ga", "Ga", "Ga", "Ga", "Ga", "O", "O", "O", "O", "O", "O", "O", "O", "O", "Ga", "Ga", "Ga", "Ga", "Ga", "Ga", "O", "O", "O", "O", "O", "O", "O", "O", "O", "Ga", "Ga", "Ga", "Ga", "Ga", "Ga", "O", "O", "O", "O", "O", "O", "O", "O", "O", "Ga", "Ga", "Ga", "Ga", "Ga", "Ga", "O", "O", "O", "O", "O", "O", "O", "O", "O", "Ga", "Ga", "Ga", "Ga", "Ga", "Ga", "O", "O", "O", "O", "O", "O", "O", "O", "O", "Ga", "Ga", "Ga", "Ga", "Ga", "Ga", "O", "O", "O", "O", "O", "O", "O", "O", "O", "Ga", "Ga", "Ga", "Ga", "Ga", "Ga", "O", "O", "O", "O", "O", "O", "O", "O", "O", "Ga", "Ga", "Ga", "Ga", "Ga", "Ga", "O", "O", "O", "O", "O", "O", "O", "O", "O", "Ga", "Ga", "Ga", "Ga", "Ga", "Ga", "Ga", "Rh", "Rh", "Rh", "Rh", "Ga", "Ga", "Ga", "Ga", "Rh", "Rh", "Rh", "Rh", "Ga", "Ga", "Ga", "Ga", "Rh", "Rh", "Rh", "Rh", "Ga", "Ga", "Ga", "Ga", "Rh", "Rh", "Rh", "Rh", "Ga", "Ga", "Ga", "Ga", "Rh", "Rh", "Rh", "Rh", "Ga", "Ga", "Ga", "Ga"], "cartesian_positions_angstrom": [[-2.372, 1.33, -16.192], [-6.102, 3.549, -16.046], [-2.423, 5.689, -16.034], [-6.126, -0.899, -16.027], [-4.924, 1.286, -15.163], [-1.111, 3.555, -15.055], [-1.16, 7.729, -15.062], [-4.849, 5.718, -14.83], [-7.322, 1.358, -14.48], [-3.607, 3.49, -14.434], [-3.655, -0.702, -14.344], [-7.429, -3.095, -14.282], [-2.444, 1.413, -13.729], [-5.808, 3.103, -13.387], [-7.4, -1.415, -12.535], [-2.502, 7.094, -12.453], [-2.737, 4.092, -12.199], [-4.756, 0.039, -12.169], [-0.017, 0.202, -11.988], [-1.654, 5.664, -11.614], [-6.582, 0.003, -11.596], [-6.569, 2.905, -11.47], [-1.511, 2.852, -11.331], [-4.116, 1.535, -11.255], [-1.706, -0.144, -11.221], [-4.254, 4.275, -11.148], [-6.69, -2.635, -11.068], [-3.93, -1.446, -11.076], [-0.007, 5.723, -10.556], [-2.484, 1.456, -10.341], [-4.943, 5.762, -10.28], [-4.962, 2.878, -10.006], [-7.463, -1.503, -9.637], [-2.541, -1.381, -9.613], [-5.982, 1.448, -9.142], [-0.76, 4.436, -9.123], [-0.756, 7.04, -9.093], [-3.243, 2.751, -9.011], [-5.744, 4.418, -9.001], [-0.99, 1.391, -8.974], [-5.714, -1.531, -8.94], [-3.261, 0.173, -8.919], [-3.444, 5.761, -8.918], [-2.499, 4.286, -8.15], [-5.019, 0.07, -8.138], [-7.437, 4.279, -8.137], [-0.01, 5.759, -7.621], [-2.5, 1.433, -7.507], [-4.973, 5.762, -7.479], [-6.52, 0.014, -6.795], [-6.724, 2.99, -6.784], [-1.727, 5.621, -6.788], [-1.715, 3.006, -6.774], [-1.504, -0.026, -6.759], [-4.252, 1.326, -6.748], [-6.726, -2.999, -6.747], [-4.001, 4.303, -6.732], [-4.218, -1.294, -6.722], [0.008, 2.894, -5.891], [-2.481, -1.457, -5.892], [-5.004, 2.88, -5.894], [-4.968, 0.0, -5.294], [-7.49, -4.311, -5.298], [-2.496, 4.31, -5.3], [-3.234, -0.124, -4.501], [-0.764, 1.575, -4.51], [-3.47, 2.869, -4.507], [-5.747, 4.192, -4.512], [-3.249, 5.88, -4.506], [-5.962, -1.437, -4.511], [-0.754, 4.192, -4.514], [-5.748, 1.566, -4.51], [-0.976, 7.185, -4.51], [-2.492, 1.439, -3.657], [-4.984, -2.878, -3.657], [0.0, 5.755, -3.657], [0.0, 2.878, -3.064], [-2.492, -1.439, -3.064], [-4.984, 2.878, -3.064], [-6.72, 0.128, -2.24], [-1.736, 2.75, -2.24], [-6.498, -2.878, -2.24], [-1.736, 0.128, -2.24], [-4.228, -1.567, -2.24], [-1.513, 5.755, -2.24], [-4.228, 4.445, -2.24], [-6.72, 2.75, -2.24], [-4.005, 1.439, -2.24], [-4.984, 0.0, -1.417], [-7.476, -4.316, -1.417], [-2.492, 4.316, -1.417], [-2.492, 1.439, -0.823], [-4.984, 5.755, -0.823], [-7.476, 1.439, -0.823], [-0.757, 1.311, 0.0], [-5.741, -1.311, 0.0], [-0.979, 4.316, 0.0], [-3.249, 5.627, 0.0], [-0.757, 7.322, 0.0], [-3.471, 0.0, 0.0], [-5.741, 1.311, 0.0], [-3.249, 3.006, 0.0], [-5.963, 4.316, 0.0], [0.0, 2.878, 0.823], [-2.492, -1.439, 0.823], [-4.984, 2.878, 0.823], [-4.984, 0.0, 1.417], [-7.476, -4.316, 1.417], [-2.492, 4.316, 1.417], [-4.228, 1.567, 2.24], [-6.72, -0.128, 2.24], [-4.005, -1.439, 2.24], [-6.72, -2.75, 2.24], [-1.736, -0.128, 2.24], [-6.498, 2.878, 2.24], [-1.736, 5.884, 2.24], [-4.228, 4.188, 2.24], [-1.513, 2.878, 2.24], [-2.492, 1.439, 3.064], [-4.984, -2.878, 3.064], [0.0, 5.755, 3.064], [0.0, 2.878, 3.657], [-2.492, -1.439, 3.657], [-4.984, 2.878, 3.657], [-5.742, -1.564, 4.517], [-3.245, 0.122, 4.52], [-5.964, 1.451, 4.514], [-0.764, 7.067, 4.52], [-5.729, 4.441, 4.514], [-0.975, 1.44, 4.518], [-3.258, 2.742, 4.514], [-0.757, 4.442, 4.518], [-3.465, 5.76, 4.519], [-4.989, 0.011, 5.295], [-7.465, -4.317, 5.295], [-2.498, 4.306, 5.295], [-2.486, 1.423, 5.892], [-4.973, -2.865, 5.892], [-0.015, 5.76, 5.892], [-1.751, 3.001, 6.743], [-6.493, 0.018, 6.744], [-6.704, -3.018, 6.746], [-4.207, 1.304, 6.776], [-1.737, 5.639, 6.793], [-6.734, 2.994, 6.775], [-1.521, -0.008, 6.791], [-4.008, 4.337, 6.775], [-4.214, -1.314, 6.79], [0.001, 2.877, 7.478], [-4.983, 2.878, 7.537], [-2.491, 7.195, 7.605], [-0.008, -0.024, 8.136], [-4.957, 0.003, 8.134], [-2.507, 4.338, 8.135], [-0.78, 4.189, 8.955], [-5.945, -1.418, 8.957], [-0.744, 1.544, 8.956], [-5.752, 4.152, 9.001], [-5.701, 1.574, 9.0], [-3.492, 2.908, 9.0], [-0.983, 7.188, 9.108], [-3.249, 5.894, 9.108], [-3.237, -0.133, 9.106], [-7.436, 1.405, 9.704], [-5.03, -2.896, 9.707], [-2.482, 1.489, 9.704], [-7.474, -1.439, 10.298], [-4.982, 2.878, 10.412], [-2.49, -1.439, 10.535], [-1.725, 2.689, 11.108], [-6.776, 0.152, 11.109], [-6.445, -2.838, 11.112], [-6.709, 2.796, 11.308], [-4.188, 4.415, 11.306], [-4.047, 1.42, 11.303], [-1.664, 0.044, 11.516], [-4.185, -1.466, 11.523], [-1.616, 5.738, 11.517], [-5.132, 0.086, 12.194], [-7.323, -4.229, 12.192], [-2.489, 4.143, 12.194], [-0.002, 5.829, 12.565], [-4.906, 5.72, 12.572], [-2.555, 1.394, 12.563], [0.0, 2.874, 13.814], [-6.317, -3.58, 14.381], [-6.204, 0.63, 14.38], [-2.429, 2.937, 14.379], [-2.5, -1.456, 14.478], [-4.982, 2.871, 14.925], [-1.278, 5.102, 15.128], [-4.906, -1.452, 15.129], [-1.295, 0.637, 15.101], [-3.785, 4.988, 16.07], [0.06, 7.168, 16.055], [-3.748, 0.771, 16.053], [0.003, 2.875, 16.246], [-6.22, -3.623, 16.905], [-2.493, -1.449, 16.888], [-6.215, 0.732, 16.906], [-2.514, 2.877, 16.897], [-1.255, 5.041, 17.789], [-4.985, 2.87, 17.798], [-1.247, 0.695, 17.75], [-4.971, -1.436, 17.791], [0.004, 7.184, 18.573], [-3.743, 5.03, 18.583], [0.004, 2.878, 18.69], [-3.74, 0.717, 18.566], [-2.488, 2.869, 19.45], [-6.23, 0.715, 19.47], [-2.494, -1.445, 19.454], [-6.233, -3.598, 19.467], [-1.252, 5.042, 20.351], [-4.984, 2.878, 20.329], [-1.246, 0.711, 20.251], [-4.983, -1.453, 20.354], [-3.752, 0.71, 21.133], [0.002, 2.893, 21.188], [-3.741, 5.024, 21.127], [0.014, 7.191, 21.136], [-2.499, 2.898, 21.987], [-6.233, 0.728, 22.014], [-2.505, -1.468, 22.015], [-6.214, -3.605, 22.052]]}, "structure_relaxed_in_r2scan": {"lattice_angstrom": [[0.0, 8.633, 0.0], [-7.476, -4.317, 0.0], [1.034, -0.691, 38.863]], "species": ["Rh", "Rh", "Rh", "Rh", "Ga", "Ga", "Ga", "Ga", "Rh", "Rh", "Rh", "Rh", "Ga", "Ga", "Ga", "Ga", "Ga", "Ga", "Ga", "O", "O", "O", "O", "O", "O", "O", "O", "O", "Ga", "Ga", "Ga", "Ga", "Ga", "Ga", "O", "O", "O", "O", "O", "O", "O", "O", "O", "Ga", "Ga", "Ga", "Ga", "Ga", "Ga", "O", "O", "O", "O", "O", "O", "O", "O", "O", "Ga", "Ga", "Ga", "Ga", "Ga", "Ga", "O", "O", "O", "O", "O", "O", "O", "O", "O", "Ga", "Ga", "Ga", "Ga", "Ga", "Ga", "O", "O", "O", "O", "O", "O", "O", "O", "O", "Ga", "Ga", "Ga", "Ga", "Ga", "Ga", "O", "O", "O", "O", "O", "O", "O", "O", "O", "Ga", "Ga", "Ga", "Ga", "Ga", "Ga", "O", "O", "O", "O", "O", "O", "O", "O", "O", "Ga", "Ga", "Ga", "Ga", "Ga", "Ga", "O", "O", "O", "O", "O", "O", "O", "O", "O", "Ga", "Ga", "Ga", "Ga", "Ga", "Ga", "O", "O", "O", "O", "O", "O", "O", "O", "O", "Ga", "Ga", "Ga", "Ga", "Ga", "Ga", "O", "O", "O", "O", "O", "O", "O", "O", "O", "Ga", "Ga", "Ga", "Ga", "Ga", "Ga", "O", "O", "O", "O", "O", "O", "O", "O", "O", "Ga", "Ga", "Ga", "Ga", "Ga", "Ga", "Ga", "Rh", "Rh", "Rh", "Rh", "Ga", "Ga", "Ga", "Ga", "Rh", "Rh", "Rh", "Rh", "Ga", "Ga", "Ga", "Ga", "Rh", "Rh", "Rh", "Rh", "Ga", "Ga", "Ga", "Ga", "Rh", "Rh", "Rh", "Rh", "Ga", "Ga", "Ga", "Ga", "Rh", "Rh", "Rh", "Rh", "Ga", "Ga", "Ga", "Ga"], "cartesian_positions_angstrom": [[-2.284, 1.386, -16.202], [-6.022, 3.618, -16.166], [-2.373, 5.759, -16.109], [-6.049, -0.845, -16.058], [-4.847, 1.379, -15.159], [-1.012, 3.649, -15.092], [-1.153, 7.786, -15.138], [-4.746, 5.796, -14.912], [-7.243, 1.479, -14.557], [-3.5, 3.548, -14.473], [-3.608, -0.625, -14.361], [-7.329, -3.137, -14.261], [-2.361, 1.468, -13.75], [-5.815, 3.422, -13.666], [-7.383, -1.469, -12.526], [-2.532, 7.095, -12.47], [-2.751, 4.077, -12.183], [-4.765, 0.091, -12.208], [0.033, 0.113, -11.931], [-1.703, 5.686, -11.537], [-6.593, -0.031, -11.57], [-6.593, 2.876, -11.268], [-1.483, 2.852, -11.264], [-4.132, 1.524, -11.194], [-1.7, -0.16, -11.186], [-4.249, 4.267, -11.101], [-6.684, -2.668, -11.046], [-3.942, -1.44, -11.073], [-0.026, 5.696, -10.549], [-2.491, 1.447, -10.325], [-4.934, 5.768, -10.275], [-5.008, 2.863, -10.02], [-7.481, -1.51, -9.666], [-2.531, -1.386, -9.655], [-5.99, 1.429, -9.059], [-0.761, 4.43, -9.084], [-0.784, 7.036, -9.003], [-3.251, 2.738, -8.974], [-5.737, 4.428, -8.94], [-0.992, 1.392, -8.937], [-5.738, -1.538, -8.914], [-3.254, 0.152, -8.887], [-3.444, 5.774, -8.889], [-2.508, 4.285, -8.158], [-5.016, 0.053, -8.138], [-7.449, 4.271, -8.134], [-0.005, 5.754, -7.619], [-2.506, 1.433, -7.511], [-4.987, 5.748, -7.492], [-6.517, 0.013, -6.75], [-6.733, 2.99, -6.74], [-1.723, 5.607, -6.748], [-1.722, 3.004, -6.742], [-1.513, -0.015, -6.715], [-4.248, 1.315, -6.713], [-6.729, -3.005, -6.708], [-4.003, 4.305, -6.703], [-4.232, -1.31, -6.693], [0.006, 2.89, -5.891], [-2.487, -1.461, -5.899], [-5.004, 2.878, -5.897], [-4.973, -0.002, -5.301], [-7.491, -4.314, -5.302], [-2.494, 4.31, -5.311], [-3.243, -0.129, -4.476], [-0.76, 1.572, -4.481], [-3.471, 2.873, -4.483], [-5.75, 4.187, -4.485], [-3.245, 5.878, -4.482], [-5.965, -1.434, -4.482], [-0.757, 4.187, -4.487], [-5.744, 1.565, -4.483], [-0.98, 7.188, -4.484], [-2.492, 1.439, -3.657], [-4.984, -2.878, -3.657], [0.0, 5.755, -3.657], [0.0, 2.878, -3.064], [-2.492, -1.439, -3.064], [-4.984, 2.878, -3.064], [-6.72, 0.128, -2.24], [-1.736, 2.75, -2.24], [-6.498, -2.878, -2.24], [-1.736, 0.128, -2.24], [-4.228, -1.567, -2.24], [-1.513, 5.755, -2.24], [-4.228, 4.445, -2.24], [-6.72, 2.75, -2.24], [-4.005, 1.439, -2.24], [-4.984, 0.0, -1.417], [-7.476, -4.316, -1.417], [-2.492, 4.316, -1.417], [-2.492, 1.439, -0.823], [-4.984, 5.755, -0.823], [-7.476, 1.439, -0.823], [-0.757, 1.311, 0.0], [-5.741, -1.311, 0.0], [-0.979, 4.316, 0.0], [-3.249, 5.627, 0.0], [-0.757, 7.322, 0.0], [-3.471, 0.0, 0.0], [-5.741, 1.311, 0.0], [-3.249, 3.006, 0.0], [-5.963, 4.316, 0.0], [0.0, 2.878, 0.823], [-2.492, -1.439, 0.823], [-4.984, 2.878, 0.823], [-4.984, 0.0, 1.417], [-7.476, -4.316, 1.417], [-2.492, 4.316, 1.417], [-4.228, 1.567, 2.24], [-6.72, -0.128, 2.24], [-4.005, -1.439, 2.24], [-6.72, -2.75, 2.24], [-1.736, -0.128, 2.24], [-6.498, 2.878, 2.24], [-1.736, 5.884, 2.24], [-4.228, 4.188, 2.24], [-1.513, 2.878, 2.24], [-2.492, 1.439, 3.064], [-4.984, -2.878, 3.064], [0.0, 5.755, 3.064], [0.0, 2.878, 3.657], [-2.492, -1.439, 3.657], [-4.984, 2.878, 3.657], [-5.733, -1.564, 4.481], [-3.247, 0.127, 4.485], [-5.962, 1.446, 4.481], [-0.753, 7.067, 4.485], [-5.731, 4.442, 4.485], [-0.974, 1.434, 4.482], [-3.252, 2.745, 4.481], [-0.756, 4.448, 4.481], [-3.465, 5.752, 4.488], [-4.986, 0.009, 5.305], [-7.465, -4.317, 5.311], [-2.488, 4.306, 5.311], [-2.482, 1.42, 5.903], [-4.958, -2.868, 5.901], [-0.008, 5.766, 5.9], [-1.744, 3.007, 6.695], [-6.481, 0.013, 6.693], [-6.697, -3.014, 6.699], [-4.21, 1.306, 6.743], [-1.741, 5.642, 6.74], [-6.712, 3.003, 6.753], [-1.503, -0.019, 6.732], [-3.996, 4.323, 6.749], [-4.195, -1.306, 6.741], [0.008, 2.878, 7.461], [-4.968, 2.878, 7.575], [-2.475, 7.197, 7.6], [0.03, 0.003, 8.155], [-4.932, 0.0, 8.145], [-2.515, 4.318, 8.161], [-0.744, 4.223, 8.853], [-5.92, -1.431, 8.899], [-0.776, 1.557, 8.868], [-5.71, 4.178, 8.996], [-5.695, 1.577, 8.969], [-3.474, 2.867, 9.003], [-0.965, 7.198, 9.038], [-3.234, 5.885, 9.063], [-3.218, -0.136, 9.057], [-7.437, 1.423, 9.682], [-4.992, -2.862, 9.858], [-2.449, 1.437, 9.868], [-7.464, -1.422, 10.206], [-4.948, 2.878, 10.43], [-2.468, -1.45, 10.502], [-1.661, 2.762, 10.998], [-6.761, 0.168, 11.038], [-6.519, -2.81, 11.017], [-6.709, 2.825, 11.263], [-4.174, 4.419, 11.335], [-4.031, 1.391, 11.314], [-1.675, 0.102, 11.381], [-4.231, -1.546, 11.361], [-1.571, 5.713, 11.397], [-5.175, 0.021, 12.111], [-7.264, -4.123, 12.106], [-2.442, 4.0, 12.119], [-0.007, 5.86, 12.494], [-4.48, 5.749, 12.874], [-2.744, 0.929, 12.901], [-0.039, 2.832, 13.696], [-6.323, -3.566, 14.337], [-6.293, 0.616, 14.317], [-2.425, 2.907, 14.34], [-2.695, -1.379, 14.348], [-5.02, 2.854, 14.747], [-1.35, 5.158, 14.992], [-5.021, -1.419, 15.142], [-1.276, 0.616, 15.076], [-3.801, 5.009, 15.995], [-0.012, 7.171, 15.999], [-3.802, 0.797, 16.018], [-0.009, 2.878, 16.166], [-6.251, -3.622, 16.844], [-2.537, -1.446, 16.819], [-6.264, 0.742, 16.828], [-2.546, 2.89, 16.825], [-1.304, 5.039, 17.691], [-5.031, 2.891, 17.7], [-1.287, 0.697, 17.673], [-4.987, -1.429, 17.735], [-0.039, 7.187, 18.504], [-3.773, 5.038, 18.509], [-0.032, 2.876, 18.612], [-3.777, 0.718, 18.516], [-2.52, 2.858, 19.373], [-6.273, 0.709, 19.377], [-2.514, -1.433, 19.395], [-6.274, -3.58, 19.402], [-1.286, 5.045, 20.249], [-5.021, 2.877, 20.196], [-1.277, 0.71, 20.19], [-5.013, -1.449, 20.289], [-3.786, 0.708, 21.085], [-0.038, 2.89, 21.125], [-3.774, 5.022, 21.041], [-0.008, 7.191, 21.058], [-2.523, 2.891, 21.914], [-6.272, 0.725, 21.907], [-2.54, -1.456, 21.948], [-6.249, -3.604, 22.005]]}}], "notes_on_the_results": {"notes": ["the search could add or remove atoms at the chemical potentials given, as if from a reservoir, and the interface energy includes what that gained; had the two crystals been their only source, with pure elements left over, the same cells would give 1.94 J/m², or less if those elements reacted in turn"]}, "run_times": ["structure search with the learned potential PET-MAD, 2 runs (205 to 225 atoms): 1,252 to 1,366 s each on 16 vCPUs (AMD EPYC).", "r²SCAN relaxation in our DFT code (225 atoms): 439 s on 16 vCPUs (AMD EPYC).", "r²SCAN single point in our DFT code (225 atoms): 623 s on 60 vCPUs (AMD EPYC)."]}